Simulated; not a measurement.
{"property": "core-level binding energies and their shifts (XPS)", "surface": "bare RuAl(110)", "species": "CO (carbon monoxide), adsorbed whole. Its C is bonded to 1 Ru of the surface.", "structure_from": "r²SCAN+rVV10 in our DFT code relaxed it, after a search with a learned potential. It's the lowest structure found in which the adsorbate stays whole, and its reactions, which may lead lower, weren't searched for. In that functional it lies at -2.41 eV from the clean slab and the free adsorbate.", "series": ["Core levels after adsorption of light diatomic gases on bare RuAl(110), changing the molecule", "Core levels after adsorption of CO on bare silicides and aluminides, changing the compound"], "slab": "The slab was cut from the bulk crystal, with 4 atomic layers. The lowest 2 are held at the bulk's places. Here its cell has 32 Ru, 32 Al, C and O in all, on 1.00 nm², which makes 1.00 of the added species per nm².", "definition": "A binding energy is the energy that takes one electron out of that atom's core shell, with the other electrons relaxed and the nuclei held, as in the main line of an X-ray photoelectron spectrum (XPS). It counts from the Fermi level. For a shift from a gas, the clean face's work function is added. A shift is this line less the other, so that a positive one is a higher binding energy. Its initial-state part is the change in the depth of the shell's Kohn–Sham level without a hole, and its final-state part is the rest, which is negative where the hole is better screened. Satellites, multiplets and vibrations are left out.", "method": "Plane-wave PAW DFT in VASP 6.6.1, in r²SCAN, RPBE and PBEsol, all on that one structure, with a cutoff of 450 eV, real-space projectors, Gaussian smearing of 0.15 eV, a Γ-centred 3×3 mesh, and the Coulomb kernel cut off across the vacuum. The PAW files are Ru, Al_GW, C and O. Each energy is the difference of two self-consistent total energies, with and without the hole (ΔSCF). The hole is spherical and has no spin, and the rest of the core is frozen. The runs have no spin. The electron goes to the Fermi level. Our own classical correction, for a charge and its mirror image with the calculated dipole, takes out the repulsion of the hole's periodic images. Charges are Bader's, from critic2, and count the hole's own. They're only a rough guide to a shift, since a hole makes its atom's basin swell, and the border between two atoms of one element moves easily. So a species' gain of Bader electrons overstates what the hole draws from the slab, most of all where its atom is bonded to the surface. A bond here is a distance within about 0.4 Å of the sum of two covalent radii.", "scale": "The calculation gives only differences, so each functional is made to match one measured line of each element, which no shift depends on: C 1s at 290.84 eV in CH4 gas (as given by Wang and Chong, 2025); O 1s at 539.9 eV in H2O gas (as given by Ozaki et al., 2016); Ru 3d5/2 at 280 eV from the Fermi level in ruthenium (as given by the X-Ray Data Booklet); Al 2p3/2 at 72.7 eV from the Fermi level in aluminium (as given by Preobrajenski et al., 2021).", "known_errors": "Our lab check was on faces of metals, clean and with atoms or small molecules. r²SCAN missed 19 measured shifts of the substrate's own top atoms by 0.07 eV on average, or 20% of their mean size (RPBE by 0.06 eV and PBEsol by 0.06 eV), and by 0.1 at most, and had the right sign in 15 of the 15 of 0.2 eV or more. It missed 34 binding energies by 0.20 eV on average, or 0.05% (RPBE by 0.26 eV and PBEsol by 0.27 eV), and by 0.7 at most. In a change of those from one species or surface to another it missed by 0.29 eV, or 23% of the changes' mean size. That met our own marks. It had no case like this one, with such a species on this sort of substrate, so these values' errors may be larger. The scale of Ru and Al is set in a metallic crystal, and carries over to other materials less well. On such scales r²SCAN's binding energies of gases were off from measurements by -0.1 to +0.1 eV for Sn, -1.2 to -0.3 eV for Ti, -1.1 to -0.3 eV for Cr, +0.3 to +0.4 eV for Fe and +0.2 to +0.9 eV for Co (at most 0.3%), and no other element was tested. A distance between such a line and another element's has that error too, and shifts between like compounds should be surer. On the molecules by which we chose the PAW files, r²SCAN's shifts differed on average from those of all-electron PySCF, whose whole core relaxes, by 0.05 eV for C (1%; 10 molecules; 0.03 eV in the final-state part alone), 0.03 eV for O (2%; 8 molecules; 0.05 eV in the final-state part alone), 0.34 eV for Ru (5%; 3 molecules; 0.07 eV in the final-state part alone) and 0.15 eV for Al (6%; 6 molecules; 0.09 eV in the final-state part alone). In tests on Al, Cu or Ru, a line moved by 0.02 eV on average and 0.07 at most with the holes twice as far apart, at the same coverage (6 holes, in PBEsol); by 0.01 eV on average and 0.02 at most with a finer k-mesh (6 holes, in PBEsol); by 0.04 eV on average and 0.14 at most with a cutoff of 600 eV and exact projectors (6 holes, in r²SCAN). At the top of a tall species the holes' distance moved one by 0.11 eV. No thicker slab of a metal was tested. No shift of a surface species from a free molecule was checked against measurements, and such a one also has the error of the face's vacuum level. The lines are for this coverage, and include the field of the species in the other cells. In three PBEsol tests outside metals, a quarter of the coverage moved a line by 0.14 to 0.37 eV, or 14 to 27% of the species' change to the vacuum level. A line also depends on its structure: bonds 0.02 Å shorter moved one molecule's Hf 4f by 0.22 eV.", "substrate": {"about": "Its own lines are of a hole in a supercell of 128 atoms of the bulk crystal, at the slab's calculated lattice. The scales' crystals have lattices of their own, so even a pure metal's line can differ a little from the one that sets its scale.", "binding_energy_eV": {"Ru 3d5/2": {"r²SCAN": 278.67, "RPBE": 278.71, "PBEsol": 278.68}, "Al 2p3/2": {"r²SCAN": 71.62, "RPBE": 71.71, "PBEsol": 71.67}}, "clean_face's_work_function_eV": {"r²SCAN": 4.75, "RPBE": 4.58, "PBEsol": 4.8}, "work_function_with_the_species_in_r²SCAN_eV": 5.07}, "lines": [{"line": "C 1s", "atom": "C1", "which_is": "C in CO, bonded to O, and to Ru of the surface", "atoms_like_it_with_itself": 1, "bond_lengths_ang": {"O": [1.15], "surface Ru": [1.87]}, "height_over_the_clean_face's_outermost_heavy_atom_ang": 2.0, "binding_energy_eV": {"r²SCAN": 285.62, "RPBE": 285.49, "PBEsol": 285.69}, "shifts": [{"from": "free CO's C bonded to O", "eV": {"r²SCAN": -5.97, "RPBE": -6.04, "PBEsol": -5.9}, "initial-state_part_in_r²SCAN_eV": -0.1, "final-state_part_in_r²SCAN_eV": -5.87}], "in_r²SCAN": {"bader_charge_without_and_with_the_hole_e": [0.89, 0.23], "species'_gain_of_bader_electrons_with_the_hole": 1.05, "correction_for_the_hole's_images_already_included_eV": 0.0}}, {"line": "O 1s", "atom": "O2", "which_is": "O in CO, bonded to C", "atoms_like_it_with_itself": 1, "bond_lengths_ang": {"C": [1.15]}, "height_over_the_clean_face's_outermost_heavy_atom_ang": 3.2, "binding_energy_eV": {"r²SCAN": 531.74, "RPBE": 531.74, "PBEsol": 531.82}, "shifts": [{"from": "free CO's O bonded to C", "eV": {"r²SCAN": -6.17, "RPBE": -6.23, "PBEsol": -6.12}, "initial-state_part_in_r²SCAN_eV": -1.37, "final-state_part_in_r²SCAN_eV": -4.8}], "in_r²SCAN": {"bader_charge_without_and_with_the_hole_e": [-1.16, -0.73], "species'_gain_of_bader_electrons_with_the_hole": 0.9, "correction_for_the_hole's_images_already_included_eV": -0.03}}, {"line": "Ru 3d5/2", "atom": "Ru3", "which_is": "surface Ru bonded to 6 Al and 4 Ru, and to C of the species", "atoms_like_it_with_itself": 1, "bond_lengths_ang": {"Al": [2.57, 2.57, 2.57, 2.57, 2.69, 2.69], "Ru": [3.01, 3.01, 3.06, 3.06], "species C": [1.87]}, "height_over_the_clean_face's_outermost_heavy_atom_ang": 0.1, "binding_energy_eV": {"r²SCAN": 279.25, "RPBE": 279.25, "PBEsol": 279.2}, "shifts": [{"from": "the substrate's own line", "eV": {"r²SCAN": 0.59, "RPBE": 0.55, "PBEsol": 0.52}, "initial-state_part_in_r²SCAN_eV": 0.47, "final-state_part_in_r²SCAN_eV": 0.12}], "in_r²SCAN": {"bader_charge_without_and_with_the_hole_e": [-1.5, -1.44], "correction_for_the_hole's_images_already_included_eV": 0.0}}], "agreement_of_the_functionals": {"shifts_whose_sign_they_agree_on": 3, "shifts_whose_sign_they_disagree_on": 0, "their_mean_span": "0.11 eV, or 3% of the shifts' mean size"}, "clean_face's_top_atoms'_binding_energies_in_r²SCAN_eV": ["Ru bonded to 6 Al and 4 Ru, 0.0 Å deep: 278.53", "Ru bonded to 8 Al and 6 Ru, 2.1 Å deep: 278.81"], "structure": {"about": "In Å, with z along the outward normal. The atoms with lines are numbered, and the rest of the species and the slab's nearest atoms follow.", "cell_ang": [[11.907, 0.0, 0.0], [-5.954, 8.42, 0.0], [0.0, 0.0, 20.0]], "atoms": ["C1 0.00 0.00 0.00", "O2 0.00 0.00 1.15", "Ru3 0.00 0.00 -1.87", "Al -1.49 -2.09 -2.01", "Al -1.49 2.10 -2.01", "Al 1.49 -2.10 -2.01", "Al 1.49 2.10 -2.01", "Al -1.49 0.00 -4.11", "Al 1.49 0.00 -4.11", "Ru 3.01 0.00 -2.03", "Ru -3.01 0.00 -2.03", "Ru 0.00 2.11 -4.10", "Ru 0.00 -2.10 -4.10"]}, "run_times": ["the ground state of a slab in VASP, in PBEsol and then RPBE and then r²SCAN (66 atoms): 824 s on 16 vCPUs (AMD EPYC).", "a core hole of a slab in VASP, in PBEsol and then RPBE and then r²SCAN, 3 runs (66 atoms): 701 to 1,000 s each on 16 vCPUs (AMD EPYC, Intel Xeon)."]}